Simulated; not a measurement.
{"formula": "LaBN2", "space_group": "R-3c", "property": "electric field gradients and quadrupole couplings", "method": {"name": "r²SCAN", "program": "dft", "known_error": "In our tests on 74 crystals, 83 quadrupole couplings of various elements lay typically 10% from the measured ones, and within 25% four times in five, though small ones can be far off."}, "notes": ["The gradients are for atoms at rest. Vzz is the tensor's principal value of largest size. A coupling is the size of eQVzz/h, for the isotope's tabulated quadrupole moment Q (Stone, IAEA, INDC(NDS)-0833, 2021). A site's number counts its element's sites in the structure's order.", "The remaining notes are on the crystal's structure and ground state.", "The gap in r²SCAN is typically 20 to 30% too narrow, by our tests."], "caution": "Some of these results are doubtful; see the notes after them.", "values": {"sites": {"La": {"Vzz_1e21_V_per_m2": 21.7, "asymmetry": 0.29, "isotope": "139La", "quadrupole_coupling_size_MHz": 108, "highest_NQR_line_MHz": 23.0}, "B": {"Vzz_1e21_V_per_m2": 2.69, "asymmetry": 0.05, "Vzz_axis": "along c", "isotope": "11B", "quadrupole_coupling_size_MHz": 2.64, "highest_NQR_line_MHz": 1.32}, "N1": {"Vzz_1e21_V_per_m2": 2.12, "asymmetry": 0.96, "isotope": "14N", "quadrupole_coupling_size_MHz": 1.05, "highest_NQR_line_MHz": 1.04}, "N2": {"Vzz_1e21_V_per_m2": -3.05, "asymmetry": 0.38, "isotope": "14N", "quadrupole_coupling_size_MHz": 1.51, "highest_NQR_line_MHz": 1.27}}}, "structure": {"cell": {"a": 12.264, "c": 7.205}, "sites": [["La", "18e", 0.4541, 0, 0.25], ["B", "18e", 0.1186, 0, 0.25], ["N", "18e", 0.2393, 0, 0.25], ["N", "18e", 0.8791, 0, 0.25]], "relaxed_in": "r²SCAN", "starting_structure": "a guess, made by putting other elements into another crystal's structure, and relaxing or resizing it with learned potentials"}, "ground_state": {"method": "r²SCAN", "program": "dft", "energy_above_hull_meV_per_atom": 16, "magnetic_order": "none"}, "notes_on_the_results": {"notes": ["Among the atoms of B, Vzz lies along 3 different directions.", "By Löwdin's projections, B's p orbital along the axis of Vzz holds 0.58 electrons, and the two across it 0.72 each on average. These counts move charge from anions to cations, so they compare only between sites with like neighbours, and to about 0.03 electron. In our tests an imbalance of under 0.2 electron followed the gradient poorly.", "Where the asymmetry is near 1, Vzz's sign and axis say little.", "The remaining notes are on the crystal's structure and ground state.", "The crystal lies 16 meV per atom above another structure of this formula, a measured one (COD 1510926) in space group P-1."]}, "run_times": {"this_property": ["r²SCAN single point with electric field gradients (24 atoms, 5×5×5 k-mesh): 16 s on 4 vCPUs (AMD EPYC).", "r²SCAN single point (24 atoms, 5×5×5 k-mesh): 21 s on 4 vCPUs (AMD EPYC).", "Together these used 2.5 vCPU-minutes."]}}